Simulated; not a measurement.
{"formula": "WMo14Cr", "space_group": "P4/mmm", "property": "orbital make-up of the electronic states", "method": {"name": "r²SCAN, with Löwdin's projections of the states", "program": "our DFT code", "known_error": "In our tests on 61 crystals, our DFT code and VASP agreed within 0.05 eV on a centre and 1 point on a share nine times in ten, but another choice of orbitals often changes a share by 10 to 60% of itself, and typically moves a centre by 0.1 eV, or by 0.3 for an early metal's d and 0.7 for a metal's p."}, "notes": ["Our DFT code projects the states on free atoms' orbitals, made orthogonal by Löwdin's method, and our own script averages over energy, so counts and shares are approximate.", "A shell's centre is the mean energy of the middle 80% of its filled states, over all its element's atoms, and its marks are the means around their 10% and 90% points. Its count includes its share of the bonds, so a formally empty shell has one too.", "Energies are from the Fermi level, and states are counted down to −17 eV. A shell may have gaps between its marks, so its centre is a mean and needn't be a level. Weight in a distant band can pull a mark far out, and the centre too.", "Densities of states are of both spins, and are converged to about 5%, except beside narrow peaks and in dips. Those at the Fermi level are averaged over about 0.1 eV, so beside a steep edge they take in its tail.", "The rest of the states lies in shells that aren't named, such as most elements' outer s, or in no orbital, as between the atoms. Most metals' empty p shells aren't projected on, so their neighbours' counts and shares take in part of that weight.", "These states are calculated without spin–orbit coupling, which would split W 5d.", "The remaining notes are on the crystal's structure and ground state.", "r²SCAN puts the magnetic metals Cr, Fe and Co too low in energy beside many of their compounds, so one that has been made can seem unstable, most of all where that element is among its competing phases.", "r²SCAN can give a metal moments that are too large, or that the real one lacks, and can choose the wrong order."], "structure": {"cell": {"a": 6.275, "c": 6.276}, "sites": [["W", "1a", 0, 0, 0], ["Mo", "1b", 0, 0, 0.5], ["Mo", "1d", 0.5, 0.5, 0.5], ["Mo", "2e", 0, 0.5, 0.5], ["Mo", "2f", 0, 0.5, 0], ["Mo", "8r", 0.2516, 0.2516, 0.2488], ["Cr", "1c", 0.5, 0.5, 0]], "relaxed_in": "r²SCAN", "starting_structure": "a calculated one from the Alexandria database"}, "values": {"filled_shells": {"W 5d": {"electrons_per_atom": 4.8, "centre_eV": -3.06, "lower_mark_eV": -4.9, "upper_mark_eV": -1.1}, "Mo 4d": {"electrons_per_atom": 5.2, "centre_eV": -2.97, "lower_mark_eV": -4.8, "upper_mark_eV": -1.1}, "Cr 3d": {"electrons_per_atom": 5.0, "centre_eV": -2.21, "lower_mark_eV": -4.0, "upper_mark_eV": -0.7}}, "states_at_the_fermi_level_per_eV_per_atom": 0.5, "mean_states_per_eV_per_atom_in_ranges_from_the_fermi_level": {"−1.5 to 0 eV": 0.62, "−0.3 to 0 eV": 0.51, "0 to 0.3 eV": 0.55, "0 to 1.5 eV": 0.97}, "shares_at_the_fermi_level_percent": {"Mo 4d": 74, "Cr 3d": 8, "W 5d": 4, "the rest": 14}, "states_at_the_fermi_level_per_eV_per_atom_of_its_element": {"W 5d": 0.3, "Mo 4d": 0.43, "Cr 3d": 0.67}}, "ground_state": {"method": "r²SCAN", "program": "our DFT code", "energy_above_hull_meV_per_atom": 39, "magnetic_order": "ferromagnetic"}, "notes_on_the_results": {"notes": ["Within 1.5 eV of the Fermi level the density of states, per eV and atom and averaged over about 0.1 eV, is highest (1.26) at the lower end of that range. Within 1.5 eV of the Fermi level it is lowest (0.46) at −0.60 eV."]}, "run_times": {"this_property": ["Our DFT code, r²SCAN single point with density of states, 2 runs (16 atoms, 11×11×11 k-mesh for the density of states, spin-polarised): 76 s (6×6×6 k-mesh) and 1.9 min (9×9×9 k-mesh) on 16 vCPUs (AMD EPYC)."]}}